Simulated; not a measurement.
{"formula": "KMgF3", "space_group": "Pm-3m", "property": "the optical frequencies, with the atoms that move in each", "method": {"name": "lattice dynamics at Γ, starting from the crystal as relaxed in revTPSS", "program": "VASP 6.6.1", "run_in": "revTPSS", "as_run": ["VASP calculated the vibrations at Γ from displacements in revTPSS, for the relaxed crystal."], "in_general": "The harmonic frequencies at the zone centre of the primitive cell are calculated in the ground state's own method and magnetic order, for a metal or an insulator. They leave out the longitudinal shift, anharmonicity and the rest of the zone, so they can't show that a crystal is stable. Against 15 or more crystals' measurements, r²SCAN's and HSE06's highest frequency was typically 2 or 3% off, more if soft. Our DFT code gives the force constants, or VASP the forces on displaced atoms, from which our own scripts take them. The scripts impose the crystal's symmetry and the acoustic sum rule, and find the modes."}, "notes": ["VASP calculated the vibrations at Γ from displacements in revTPSS, for the relaxed crystal."], "structure": {"cell": {"a": 4.011}, "sites": [["K", "1a", 0, 0, 0], ["Mg", "1b", 0.5, 0.5, 0.5], ["F", "3c", 0, 0.5, 0.5]], "relaxed_in": "revTPSS", "starting_structure": "a measured one from the Crystallography Open Database"}, "values": {"lowest_optical_vibration_at_Γ_in_cm⁻¹": 147, "highest_vibration_at_Γ_without_the_longitudinal_shift_in_cm⁻¹": 453}, "notes_on_the_results": {"notes": ["Optical vibrations at Γ in cm⁻¹, each with the element that has the largest share of its kinetic energy: 147 (×3, 67% K), 188 (×3, 100% F), 285 (×3, 55% F), 453 (×3, 70% F). In a polar crystal these are the transverse frequencies.", "Each element's frequency in cm⁻¹, if one of its atoms moved in every primitive cell, all in step, with the other atoms held, as a root mean square over sites and directions: K 122, Mg 313 and F 277. The root mean square of all the frequencies at Γ, with the three acoustic ones as zero, is 262 cm⁻¹."]}, "run_times": {"this_calculation": ["VASP, revTPSS forces in one displaced cell for Γ phonons, 8 runs (5 atoms, 128 k-points): 18 to 77 s each on 16 vCPUs, summing to 5.4 min."]}}